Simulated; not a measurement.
{"formula": "TaPt2Zn2", "space_group": "Cmmm", "property": "optical response and colour of a metal", "method": {"name": "r²SCAN", "program": "dft", "known_error": "In our tests on 21 metals, its reflectance near 633 nm missed the measured one by 4 percentage points in the median, but by 19 to 28 in copper, TiN and AuAl₂, and in an earlier test by 38 in VN."}, "notes": ["The spectrum is that of independent particles, without local fields or spin–orbit coupling. The free electrons' damping isn't calculated, but taken as 0.1 eV. The transitions between bands are smeared by 0.1 eV, and their lifetimes, which would smooth peaks and dips, are left out.", "The lowest plasmon is taken as the first energy at which ε₁ rises through zero with an ε₂ under 2, or under 5 if that zero is sharp. The strongest peak of energy loss can lie far higher. Over 8 eV ε₁ often grazes zero, so the plasmon can be many eV wide, and another zero could have counted. Its energy hasn't been tested against measurement."], "values": {"unscreened_plasma_energy_of_free_electrons_eV": 5.6, "least_unscreened_plasma_energy_over_polarisations_eV": 3.13, "polarisation_of_plasmon_and_onset": "along a", "lowest_plasmon_eV": 13.9, "interband_onset_eV": null, "reflectance_percent": {"450 nm": 46, "550 nm": 51, "633 nm": 56, "650 nm": 57}, "permittivity_at_633_nm": {"ε1": -0.14, "ε2": 24}, "interband_ε2": {"0.5 eV": 22, "0.75 eV": 31, "1 eV": 32, "1.25 eV": 24, "1.5 eV": 24, "2 eV": 23, "3 eV": 11, "5 eV": 14}, "plasmonic_quality_−ε1/ε2_at_633_nm": 0.01, "colour_CIELAB": {"L*": 77, "a*": 4, "b*": 6, "C*": 7}, "sunlight_absorbed_by_an_opaque_piece_percent": 40, "daylight_through_a_10_nm_film_percent": 32, "width_of_hyperbolic_range_eV": 0.13, "absorption_of_a_small_sphere_in_water_um2_per_um3": {"400 to 700 nm": 17, "700 to 1350 nm": 4.8}, "mean_interband_ε2_from_800_to_2500_nm": 27}, "structure": {"cell": {"a": 4.023, "b": 13.49, "c": 2.754}, "sites": [["Ta", "2a", 0, 0, 0], ["Pt", "4j", 0, 0.3918, 0.5], ["Zn", "4i", 0, 0.2004, 0]], "relaxed_in": "r²SCAN", "starting_structure": "a calculated one from the Alexandria database"}, "ground_state": {"method": "r²SCAN", "program": "dft", "energy_above_hull_meV_per_atom": 96, "magnetic_order": "none"}, "notes_on_the_results": {"notes": ["A reflectance is a flat surface's at normal incidence, and the colour is that of its mirror reflection in daylight. They and ε are means over polarisations. The film is free-standing, and the sunlight is AM1.5G. The sphere is far smaller than the wavelength, and a value for a range is a mean over photon energy.", "The crystal is so anisotropic that the film is calculated from the whole tensor of ε, and not from its mean. The film's value is the daylight that passes through flat grains which are much wider than the wavelength, averaged over all their orientations, for unpolarised light that falls face on. A single crystal 10 nm thick would pass 23 to 42%, depending on its orientation. A film whose grains are far smaller than its thickness would pass 27%, by Bruggeman's effective medium. We haven't tested either model of the grains against a measured film, and grains of a size between them can give a value outside both.", "The free electrons' plasma energy is 5.60 eV (6.6 along a, 3.1 along b and 6.4 along c). The plasmon is given for light polarised along a, where the crystal conducts best. That polarisation's ε₁ first rises through zero at 2.34 eV, but with an ε₂ of 6.6 that is too damped to count as a plasmon. The lowest zero that is sharp, or has little loss, is the plasmon at 13.90 eV.", "Up to 8 eV, the mean ε₂ of the transitions between bands has local peaks of 32 at 0.9 eV and 14 at 4.7 eV. For light polarised along a, the ε₂ of the transitions between bands is already over 1 at 0.3 eV, the lowest energy that is looked at, so no onset is given. A clear window, in which it stays under 1 just above the plasmon, is looked for only where the plasmon lies under 5 eV.", "At 633 nm, by axis, ε is −5.5 + 9.7i along a, 5.7 + 49i along b and −0.62 + 13i along c. Depending on the polarisation, it reflects 57% along a, 66% along b and 47% along c, a contrast of 18 points by the unrounded values.", "The absorption of a small sphere of it in water has no strong, clear peak between 0.5 and 5 eV, but rises to 38 μm² per μm³ by 5 eV. The sphere's plasmon needs ε₁ near −3.5 and a small ε₂.", "From 0.77 eV to 0.90 eV the crystal is hyperbolic: ε₁ is negative for one polarisation and positive for another, and in both larger in size than ε₂. The loss matters least at 0.84 eV, where ε is −44 + 42i along a, 30 + 29i along b and −30 + 42i along c. Its lower end is set by the positive ε₁, and just beyond it ε is 28 + 28i along b. Its upper end is set by the negative ε₁, and just beyond it ε is −39 + 39i along a."]}, "run_times": {"this_property": ["r²SCAN single point with independent-particle optics (5 atoms, 768 k-points, 77 bands, k·p interpolation between the k-points): 94 s on 4 vCPUs (Intel Xeon)."]}}